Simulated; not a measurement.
{"formula": "CsUZrTe5", "space_group": "Pmma", "property": "orbital make-up of the electronic states", "method": {"name": "r²SCAN+rVV10, with Löwdin's projections of the states", "program": "our DFT code", "known_error": "In our tests on 61 crystals, our DFT code and VASP agreed within 0.05 eV on a centre and 1 point on a share nine times in ten, but another choice of orbitals often changes a share by 10 to 60% of itself, and typically moves a centre by 0.1 eV, or by 0.3 for an early metal's d and 0.7 for a metal's p."}, "notes": ["Our DFT code projects the states on free atoms' orbitals, made orthogonal by Löwdin's method, and our own script averages over energy, so counts and shares are approximate.", "A shell's centre is the mean energy of the middle 80% of its filled states, over all its element's atoms, and its marks are the means around their 10% and 90% points. Its count includes its share of the bonds, so a formally empty shell has one too.", "Energies are from the Fermi level, and states are counted down to −12 eV, or −17 for Cs 5p, U 6d, Zr 4d, Te 5s and Te 5p. A shell may have gaps between its marks, so its centre is a mean and needn't be a level. Weight in a distant band can pull a mark far out, and the centre too.", "In reality the 5f states of U are much changed by spin–orbit coupling and by correlation, which are left out, so their figures are only a rough guide.", "Densities of states are of both spins, and are converged to about 5%, except beside narrow peaks and in dips. Those at the Fermi level are averaged over about 0.1 eV, so beside a steep edge they take in its tail.", "The empty d shell of Cs isn't projected on, though those of Ca, Sr and Ba are. So the other atoms' figures take in part of that weight, and can read up to about a fifth higher than they would beside one of those three.", "The rest of the states lies in shells that aren't named, such as most elements' outer s, or in no orbital, as between the atoms. Most metals' empty p shells aren't projected on, so their neighbours' counts and shares take in part of that weight.", "The d shell of U is wide enough to take in part of the neighbours' states, so its weight in the filled states and at the Fermi level can be too high.", "These states are calculated without spin–orbit coupling, which would split Cs 5p and Te 5p.", "The remaining notes are on the crystal's structure and ground state.", "A partly filled 5f shell has several states in r²SCAN, and a calculation can end in one that is up to 0.1 eV per atom above the lowest, with another gap and another ranking of the magnetic orders. In our tests, r²SCAN's volumes for metals with moments on uranium ran from 4% too small to 7% too large.", "DFT can miss strong correlation in the 5f bands of uranium, so the real states at the Fermi level may be quite different.", "r²SCAN+rVV10 can give a metal moments that are too large, or that the real one lacks, and can choose the wrong order."], "caution": "The crystal's structure or ground state is in some doubt; see the notes after the results.", "structure": {"cell": {"a": 6.299, "b": 8.374, "c": 10.61}, "sites": [["Cs", "2e", 0.25, 0, 0.2127], ["U", "2f", 0.25, 0.5, 0.6621], ["Zr", "2b", 0, 0.5, 0], ["Te", "2f", 0.25, 0.5, 0.2284], ["Te", "4h", 0, 0.2468, 0.5], ["Te", "4k", 0.25, 0.2492, 0.8804]], "relaxed_in": "r²SCAN+rVV10", "starting_structure": "a measured one from the Crystallography Open Database"}, "values": {"filled_shells": {"Cs 5p": {"electrons_per_atom": 6.0, "centre_eV": -8.63, "lower_mark_eV": -8.7, "upper_mark_eV": -8.6}, "U 6d": {"electrons_per_atom": 2.5, "centre_eV": null, "lower_mark_eV": null, "upper_mark_eV": -1.2}, "U 5f": {"electrons_per_atom": 2.9, "centre_eV": -0.63, "lower_mark_eV": -2.0, "upper_mark_eV": -0.1}, "Zr 4d": {"electrons_per_atom": 3.0, "centre_eV": -2.54, "lower_mark_eV": null, "upper_mark_eV": -0.7}, "Te 5s": {"electrons_per_atom": 1.8, "centre_eV": -10.82, "lower_mark_eV": -11.6, "upper_mark_eV": -8.2}, "Te 5p": {"electrons_per_atom": 4.4, "centre_eV": -2.35, "lower_mark_eV": -4.1, "upper_mark_eV": -0.8}}, "states_at_the_fermi_level_per_eV_per_atom": 0.32, "mean_states_per_eV_per_atom_in_ranges_from_the_fermi_level": {"−1.5 to 0 eV": 0.8, "−0.3 to 0 eV": 0.66, "0 to 0.3 eV": 0.33, "0 to 1.5 eV": 0.5}, "shares_at_the_fermi_level_percent": {"U 5f": 44, "Te 5p": 39, "Zr 4d": 9, "U 6d": 4, "Te 5s": 1, "the rest": 2}, "states_at_the_fermi_level_per_eV_per_atom_of_its_element": {"U 6d": 0.11, "U 5f": 1.15, "Zr 4d": 0.23, "Te 5s": 0.007, "Te 5p": 0.2}}, "ground_state": {"method": "r²SCAN+rVV10", "program": "our DFT code", "energy_above_hull_meV_per_atom": 0, "magnetic_order": "antiferromagnetic", "kind_of_order_is_decided_in_this_method": false}, "notes_on_the_results": {"notes": ["Part of U 6d lies far down, among the s bands, which pull its lower mark down to −10.7 eV, and can pull its centre too, which comes out at −3.57 eV, so neither is given as a value.", "Part of Zr 4d lies far down, among the s bands, which pull its lower mark down to −7.0 eV, so that isn't given as a value.", "Within 1.5 eV of the Fermi level the density of states, per eV and atom and averaged over about 0.1 eV, is highest (1.12) at the upper end of that range. Within 1.5 eV of the Fermi level it is lowest (0.100) at +0.60 eV.", "The remaining notes are on the crystal's structure and ground state.", "The ground state's moments on uranium are the spins alone, without the orbital moments that spin–orbit coupling brings. The real moments on uranium, and their order, may be quite different, and in many such metals they vanish.", "The magnetic order is undecided, since the lowest states are too close to rank with confidence."]}, "run_times": {"this_property": ["Our DFT code, r²SCAN+rVV10 single point with density of states (32 atoms, 72 k-points, 308-point k-mesh for the density of states, spin-polarised): 7.8 min on 16 vCPUs (AMD EPYC)."]}}